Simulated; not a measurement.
{"formula": "CuAlTeS", "space_group": "Cc", "property": "relaxed structure and formation energy", "method": {"name": "r²SCAN", "program": "dft", "known_error": "On compounds other than oxides and halides in our tests, it missed measured formation enthalpies by 0.06 eV per atom and volumes by 1.6% on average. Its competing phases and elements may have used any of our builds. Put on one zero, their energies agreed within 0.13 meV per atom in nine of ten, but about one magnetic run in fifty ended in another state."}, "notes": ["A learned potential took the relaxation's first steps, and DFT finished it. No distortion of lower symmetry was looked for, except any that an order of spins or orbitals brings, so the crystal may be unstable against one.", "The values with spin–orbit coupling rest on a further run, with no atom moved. All the others leave it out.", "The hull is built from a list of measured and predicted phases of these elements, in the same method. Most of those were relaxed by a learned potential and then loosely by DFT, which in a few left the potential's cell as it was.", "In our tests the cohesive energies of 22 transition metals missed by 0.4 eV per atom on average, and a compound carries its elements' errors in proportion.", "The formation energy is relative to fcc Cu, fcc Al, trigonal Te and orthorhombic S₈.", "Our list of phases has no other structure of this formula, so none was compared.", "r²SCAN puts Cu's and Ag's filled d levels too high, so such a compound's gap is typically 0.6 to 1.1 eV too narrow, and can close."], "structure": {"cell": {"a": 8.003, "b": 8.001, "c": 6.83, "beta": 124.73}, "sites": [["Cu", "4a", 0, 0.1511, 0], ["Al", "4a", 0.0449, 0.3941, 0.4986], ["Te", "4a", 0.148, 0.121, 0.7497], ["S", "4a", 0.15, 0.3788, 0.249]], "relaxed_in": "r²SCAN", "before_relaxation": {"source": "a calculated one from the Open Quantum Materials Database", "space_group": "Cc", "cell": {"a": 8.057, "b": 8.056, "c": 6.864, "beta": 124.85}, "sites": [["Cu", "4a", 0, 0.1477, 0], ["Al", "4a", 0.0447, 0.3969, 0.4987], ["Te", "4a", 0.1476, 0.1231, 0.7498], ["S", "4a", 0.1494, 0.3763, 0.2489]]}}, "values": {"formation_energy_eV_per_atom": -0.653, "energy_above_hull_meV_per_atom": 45, "cohesive_energy_eV_per_atom": 3.83, "band_gap_eV": 1.82, "gap_is_direct": true, "least_direct_gap_eV": 1.82, "density_g_per_cm3": 4.62, "volume_Å3_per_atom": 22.46, "magnetic_order": "none", "formation_energy_with_spin_orbit_eV_per_atom": -0.647, "band_gap_with_spin_orbit_eV": 1.8, "least_direct_gap_with_spin_orbit_eV": 1.8, "dimensions_of_bonding": 3, "is_polar": true, "nearest_neighbours_Å": {"Al–S": 2.29, "Cu–S": 2.31, "Cu–Te": 2.59}, "neighbours": {"Cu": "2 S at 2.31 and 2.32 Å (122° apart) and 2 Te at 2.59 and 2.60 Å [CuS₂Te₂ tetrahedron, angles 98 to 122°]", "Al": "2 S at 2.29 and 2.30 Å (117° apart) and 2 Te at 2.60 and 2.62 Å [AlS₂Te₂ tetrahedron, angles 102 to 117°]", "Te": "2 Cu at 2.59 and 2.60 Å and 2 Al at 2.60 and 2.62 Å", "S": "2 Al at 2.29 and 2.30 Å and 2 Cu at 2.31 and 2.32 Å"}, "shortest_distances_of_other_pairs_Å": {"Cu–Al": 3.65, "Al–Al": 3.81, "Cu–Cu": 3.82}, "lowest_mixture_of_other_formulas": [{"formula": "CuAlS2", "space_group": "I-42d", "share_of_atoms": 0.5, "formation_energy_eV_per_atom": -0.971, "structure_is_from": "the Materials Project"}, {"formula": "CuAlTe2", "space_group": "I-42d", "share_of_atoms": 0.5, "formation_energy_eV_per_atom": -0.425, "structure_is_from": "the Materials Project"}], "energy_above_that_mixture_meV_per_atom": 45}, "notes_on_the_results": {"notes": ["Through its 2 Te and 2 S, Cu shares corners with 4 Cu (Cu–S/Te–Cu 108 to 111°) and 8 Al. Through its 2 Te and 2 S, Al shares corners with 8 Cu and 4 Al (Al–S/Te–Al 106 to 112°).", "No moments survive from a start with parallel spins.", "The band gap is direct, at Γ."]}, "run_times": {"relaxation_and_ground_state": ["r²SCAN single point, 3 runs (8 atoms): from 8 s (32 k-points) to 19 s (245 k-points) on 4 vCPUs (AMD EPYC), summing to 42 s.", "r²SCAN relaxation (8 atoms, 60 k-points, 6 steps): 17 s on 4 vCPUs (AMD EPYC).", "r²SCAN single point with band energies, 2 runs (8 atoms, 60 k-points): 12 s (bands at 10 k-points) and 19 s (bands at 102 k-points) on 4 vCPUs (AMD EPYC).", "r²SCAN+SOC single point with band energies (8 atoms, 32 k-points, bands at 9 k-points): 21 s on 4 vCPUs (AMD EPYC).", "Together these used 7.4 vCPU-minutes."]}}